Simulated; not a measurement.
{"material": "amorphous SiO₂/largely crystalline HfO₂ with an oxide layer of 75% Ca and 25% Sr", "family": "dipole layers between amorphous silica and largely crystalline hafnia", "design": {"dopant": "Sr", "codopant": "Ca", "share": 75}, "added_cations_1e14_per_cm2": {"Ca": 5.44, "Sr": 1.81}, "method": "Learned potentials made this structure. NEP89 quenched the two films, and PET-MAD relaxed them, and then, with every mass set to 25 u, melted the middle of the stack at 5000 K, held it at 3200 K for 4.5 ps, cooled it to 1400 K in 9 ps and then to 100 K, and relaxed it. r²SCAN at 500 eV (PAW, Γ point, dipole correction) then relaxed it for up to 12 steps, towards 0.12 eV/Å. Atoms tagged 0 stayed where the potentials put them, and those tagged 2 moved as one body. The undoped stacks' and crystalline oxides' values were calculated beforehand in the DFT code, with the same PAW files. A threshold shift is the vacuum step of a blank, which is the same stack with a layer of HfO₂, less this stack's.", "check_against_measurements": "This method missed its check: for six elements, differences between mean shifts were 0.32 V off, where 0.25 was allowed and predicting no change gives 0.44. That supports a large change's direction, and not its size. The other quantities are unchecked. No measured shift was compared for Ca. Measured with Sr alone, in other stacks: the most negative of five caps of unknown dose (Kirsch et al., Applied Physics Letters, 2008), whose shifts were 0.25 to 0.6 V in size (Sivasubramani et al., VLSI Symposium 2007).", "limits": "There is no silicon channel, gate metal or fixed charge, and the layer was put at the interface by hand. The potentials have no explicit long-range electrostatics. PET-MAD's energies favour large dipoles more than r²SCAN's do, so it probably exaggerates differences between layers. The slab's free faces can set its gap. The melt's height is fixed by an assumed volume for each oxide, which the added thickness mostly repeats.", "note": "This is one small glass. Its step scatters from glass to glass by 0.6 to 1.2 V, depending on the layer, so only the mean of many is a prediction. A state's shares are as the DFT code divides it among the atoms, and another division would give other shares.", "zero_of_the_shifts": "The blank only adds HfO₂ to HfO₂, which should shift nothing, yet its vacuum step lies 0.26 ± 0.05 V from that of the stack with no layer, for an unknown cause. So the zero of these shifts is unsure by about that much, and those from the blank were mostly more negative than the measured ones.", "threshold_shift_of_all_cells_V": {"mean": -0.994, "standard_error": 0.088, "cells": 128, "mean_from_the_stack_with_no_layer": -0.729}, "r2SCAN": {"vacuum_step_hafnia_less_silica_eV": 0.514, "slab_gap_eV": 3.553, "highest_filled_state_shares": {"O": 0.95, "Si": 0.01, "Hf": 0.03, "Ca": 0.01, "Sr": 0.0}, "lowest_empty_state_shares": {"O": 0.67, "Si": 0.29, "Hf": 0.0, "Ca": 0.02, "Sr": 0.02}, "threshold_shift_V": -1.31, "largest_force_left_eV_per_angstrom": 0.11, "dopants": {"Ca": {"effective_coordination_number": 4.73, "oxygen_bond_angstrom": 2.312, "share_of_its_oxygens_on_Si": 0.38, "share_of_its_oxygens_on_Hf": 0.62}, "Sr": {"effective_coordination_number": 4.62, "oxygen_bond_angstrom": 2.513, "share_of_its_oxygens_on_Si": 0.64, "share_of_its_oxygens_on_Hf": 0.36}}, "Si_O_Si_bridges": 44, "oxygens_on_one_Si": 8, "O_O_bonds": 0}, "structure_from_the_learned_potentials": {"cell_angstrom": [10.5, 10.5, 29.0], "elements": "O Si O O Si O O O Si O O O Si Si O O Si O O Si Si Si O O O O O O O Si Si O O Si O Si Si O Si O O O O O O O Si O O Si O Si O Si O Si O O O Si O O O Si O O Si Si O O O O O O Hf O O Hf O Hf O Hf O O Hf O O O O O O Hf O O Hf Hf O O Hf O Hf O O O O O O Hf Hf Hf O Hf O Hf Hf O Hf O O O O Hf O O O Hf Hf O O Hf O O O Hf O O Hf O O O Hf O O O Ca Ca Ca O Ca O O O O Ca O Sr Ca O Sr O", "tags": "1110100111100111100000000110110111001101000010001111101001101001000010112221222212112121221121211111221121111122211211221122122112221211122212211111111111111111", "positions_angstrom": [[1.781, 9.934, 10.491], [10.019, 9.732, 13.462], [5.971, 6.13, 9.381], [5.727, 4.44, 7.502], [4.625, 8.519, 11.845], [9.86, 3.636, 6.103], [4.069, 10.345, 7.841], [7.884, 7.808, 10.771], [0.534, 1.792, 12.125], [6.906, 3.783, 9.772], [7.29, 6.875, 13.186], [3.89, 1.062, 5.499], [5.192, 7.603, 6.287], [6.548, 2.926, 12.856], [1.025, 4.986, 10.598], [3.179, 5.837, 9.467], [1.533, 6.131, 9.549], [2.062, 2.992, 5.851], [9.553, 6.292, 6.26], [6.739, 4.906, 8.66], [4.602, 10.347, 6.296], [10.162, 10.208, 6.728], [0.714, 2.523, 8.039], [4.682, 3.587, 5.414], [3.867, 2.398, 7.757], [8.517, 9.2, 13.127], [2.084, 1.344, 12.398], [0.279, 1.008, 5.931], [8.676, 1.962, 9.274], [8.567, 8.677, 9.569], [3.622, 2.554, 6.138], [1.181, 7.493, 10.328], [5.699, 1.913, 13.777], [7.482, 8.212, 12.358], [6.201, 0.14, 6.463], [4.479, 6.776, 9.13], [0.68, 8.878, 10.959], [0.438, 1.681, 10.508], [4.22, 1.172, 8.783], [3.412, 1.309, 10.137], [7.399, 4.626, 5.526], [4.439, 8.884, 5.589], [8.222, 4.952, 7.974], [5.248, 6.187, 5.492], [5.853, 1.413, 9.214], [1.017, 6.368, 7.968], [5.783, 4.693, 5.91], [9.318, 7.638, 8.596], [0.607, 8.842, 12.584], [0.74, 4.85, 12.311], [3.831, 9.92, 12.034], [2.8, 0.384, 11.308], [10.096, 0.772, 12.937], [8.778, 4.847, 6.427], [6.132, 9.042, 12.094], [7.301, 9.563, 6.966], [8.658, 9.953, 6.187], [0.208, 3.298, 12.504], [4.189, 7.406, 12.895], [10.303, 7.266, 7.352], [7.173, 2.012, 11.54], [10.142, 0.188, 8.283], [4.367, 7.405, 7.657], [7.153, 2.149, 9.932], [7.586, 9.566, 8.569], [0.325, 8.695, 6.698], [10.347, 1.604, 9.05], [0.586, 2.57, 6.423], [10.039, 5.78, 12.764], [6.732, 8.081, 6.564], [9.738, 9.409, 10.429], [4.435, 7.908, 10.306], [8.751, 9.407, 21.571], [5.252, 6.684, 21.77], [1.753, 8.158, 23.156], [6.986, 8.086, 19.505], [3.494, 1.762, 23.58], [10.499, 0.322, 22.05], [5.245, 4.154, 21.574], [10.499, 5.57, 22.057], [0.011, 4.942, 19.734], [5.254, 8.157, 23.161], [3.485, 5.383, 19.923], [2.106, 4.943, 13.159], [7.0, 0.32, 22.057], [3.505, 8.089, 19.532], [6.998, 1.76, 23.585], [6.733, 2.911, 19.368], [0.002, 9.453, 23.523], [1.75, 6.683, 21.768], [5.232, 5.35, 17.868], [8.578, 4.025, 19.444], [1.748, 1.434, 21.764], [0.029, 7.842, 19.685], [8.746, 2.906, 23.161], [1.702, 9.094, 19.413], [3.494, 0.096, 19.927], [7.024, 1.83, 16.425], [7.287, 1.277, 18.301], [6.002, 9.681, 15.278], [1.746, 2.906, 23.157], [7.005, 9.453, 23.533], [3.369, 6.597, 15.924], [9.058, 2.34, 18.591], [3.501, 7.014, 23.58], [5.282, 0.357, 17.978], [1.963, 10.312, 17.799], [5.234, 4.218, 19.503], [5.509, 1.045, 15.525], [3.522, 6.712, 17.955], [10.498, 1.759, 23.581], [3.5, 5.571, 22.055], [8.751, 6.684, 21.769], [3.312, 1.257, 18.125], [1.931, 3.979, 19.416], [8.749, 1.437, 21.768], [10.469, 6.41, 18.004], [8.876, 7.725, 17.814], [3.504, 9.456, 23.532], [0.003, 7.011, 23.584], [0.01, 10.432, 19.862], [8.839, 9.052, 19.452], [5.257, 9.404, 21.575], [5.25, 1.433, 21.771], [6.984, 5.396, 19.932], [8.753, 8.157, 23.158], [6.999, 5.569, 22.058], [8.597, 5.197, 17.859], [1.578, 2.498, 18.14], [3.499, 0.32, 22.054], [6.989, 4.202, 23.535], [1.756, 9.405, 21.57], [3.783, 1.886, 16.255], [5.246, 2.908, 23.16], [7.024, 0.06, 19.965], [1.626, 7.726, 17.737], [5.246, 9.269, 19.361], [8.74, 4.156, 21.577], [7.004, 7.01, 23.586], [1.746, 4.155, 21.574], [6.978, 6.658, 17.975], [10.492, 4.202, 23.531], [3.495, 4.205, 23.532], [3.753, 2.868, 19.345], [8.136, 8.994, 15.893], [1.427, 7.762, 15.398], [0.029, 0.94, 17.729], [0.079, 6.118, 16.011], [5.278, 7.563, 15.027], [7.78, 3.705, 13.56], [10.293, 9.492, 15.013], [8.578, 10.262, 17.8], [5.621, 4.091, 12.207], [8.616, 5.477, 14.829], [5.225, 7.941, 17.704], [2.418, 4.286, 15.643], [3.937, 5.338, 12.011], [7.169, 6.852, 16.009], [8.0, 5.176, 11.641], [1.95, 5.194, 17.874]]}, "structure_after_r2SCAN": {"cell_angstrom": [10.5, 10.5, 29.0], "elements": "O Si O O Si O O O Si O O O Si Si O O Si O O Si Si Si O O O O O O O Si Si O O Si O Si Si O Si O O O O O O O Si O O Si O Si O Si O Si O O O Si O O O Si O O Si Si O O O O O O Hf O O Hf O Hf O Hf O O Hf O O O O O O Hf O O Hf Hf O O Hf O Hf O O O O O O Hf Hf Hf O Hf O Hf Hf O Hf O O O O Hf O O O Hf Hf O O Hf O O O Hf O O Hf O O O Hf O O O Ca Ca Ca O Ca O O O O Ca O Sr Ca O Sr O", "tags": "1110100111100111100000000110110111001101000010001111101001101001000010112221222212112121221121211111221121111122211211221122122112221211122212211111111111111111", "positions_angstrom": [[1.728, 9.981, 10.44], [10.008, 9.645, 13.427], [5.951, 6.107, 9.403], [5.727, 4.44, 7.502], [4.569, 8.446, 11.777], [9.86, 3.636, 6.103], [4.069, 10.345, 7.841], [7.812, 7.825, 10.721], [0.532, 1.764, 12.142], [6.905, 3.774, 9.769], [7.144, 7.017, 13.138], [3.89, 1.062, 5.499], [5.192, 7.603, 6.287], [6.401, 2.552, 12.696], [1.036, 4.914, 10.506], [3.192, 5.81, 9.447], [1.542, 6.111, 9.524], [2.062, 2.992, 5.851], [9.553, 6.292, 6.26], [6.739, 4.906, 8.66], [4.602, 10.347, 6.296], [10.162, 10.208, 6.728], [0.714, 2.523, 8.039], [4.682, 3.587, 5.414], [3.867, 2.398, 7.757], [8.494, 9.258, 12.961], [2.105, 1.362, 12.366], [0.279, 1.008, 5.931], [8.681, 1.989, 9.161], [8.55, 8.668, 9.561], [3.622, 2.554, 6.138], [1.22, 7.478, 10.304], [5.587, 1.416, 13.477], [7.371, 8.313, 12.272], [6.201, 0.14, 6.463], [4.479, 6.776, 9.13], [0.676, 8.861, 10.907], [0.364, 1.7, 10.534], [4.22, 1.172, 8.783], [3.513, 1.223, 10.194], [7.399, 4.626, 5.526], [4.439, 8.884, 5.589], [8.222, 4.952, 7.974], [5.248, 6.187, 5.492], [5.862, 1.438, 9.059], [1.017, 6.368, 7.968], [5.783, 4.693, 5.91], [9.318, 7.638, 8.596], [0.6, 8.791, 12.521], [0.622, 4.848, 12.187], [3.636, 9.735, 12.121], [2.793, 0.319, 11.326], [10.175, 0.732, 13.025], [8.778, 4.847, 6.427], [6.027, 9.124, 11.919], [7.301, 9.563, 6.966], [8.658, 9.953, 6.187], [0.252, 3.269, 12.573], [4.226, 7.182, 12.679], [10.303, 7.266, 7.352], [7.118, 1.791, 11.363], [10.142, 0.188, 8.283], [4.367, 7.405, 7.657], [7.158, 2.124, 9.806], [7.586, 9.566, 8.569], [0.325, 8.695, 6.698], [10.347, 1.604, 9.05], [0.586, 2.57, 6.423], [9.873, 5.742, 12.496], [6.732, 8.081, 6.564], [9.736, 9.394, 10.391], [4.381, 7.986, 10.193], [8.791, 8.522, 21.102], [5.292, 5.8, 21.302], [1.792, 7.274, 22.687], [7.014, 7.241, 19.087], [3.534, 0.878, 23.111], [10.538, -0.563, 21.581], [5.285, 3.27, 21.105], [10.538, 4.686, 21.588], [0.053, 4.082, 19.273], [5.294, 7.273, 22.692], [3.536, 4.508, 19.463], [1.956, 5.109, 13.049], [7.04, -0.564, 21.588], [3.556, 7.23, 19.088], [7.038, 0.875, 23.116], [6.796, 2.038, 18.949], [0.042, 8.569, 23.054], [1.79, 5.799, 21.3], [5.271, 4.494, 17.435], [8.628, 3.116, 18.989], [1.788, 0.55, 21.295], [0.084, 6.974, 19.259], [8.786, 2.022, 22.692], [1.742, 8.244, 18.954], [3.527, -0.769, 19.45], [6.998, 1.219, 16.038], [7.326, 0.428, 17.836], [6.071, 9.022, 14.899], [1.786, 2.021, 22.689], [7.045, 8.569, 23.065], [3.434, 5.752, 15.514], [9.11, 1.467, 18.08], [3.541, 6.13, 23.111], [5.306, -0.444, 17.492], [2.004, 9.43, 17.318], [5.278, 3.327, 19.05], [5.512, 0.361, 15.157], [3.567, 5.841, 17.559], [10.538, 0.875, 23.112], [3.54, 4.686, 21.586], [8.791, 5.8, 21.3], [3.302, 0.4, 17.667], [1.972, 3.083, 18.971], [8.788, 0.552, 21.299], [10.558, 5.566, 17.638], [8.925, 6.833, 17.399], [3.544, 8.572, 23.063], [0.043, 6.127, 23.116], [0.041, 9.559, 19.365], [8.882, 8.201, 18.997], [5.297, 8.52, 21.106], [5.29, 0.548, 21.302], [7.035, 4.525, 19.454], [8.793, 7.273, 22.689], [7.039, 4.685, 21.59], [8.636, 4.296, 17.399], [1.563, 1.601, 17.726], [3.539, -0.564, 21.585], [7.029, 3.318, 23.066], [1.796, 8.521, 21.102], [3.738, 1.117, 15.827], [5.286, 2.024, 22.691], [7.038, -0.79, 19.495], [1.676, 6.85, 17.303], [5.283, 8.447, 18.901], [8.78, 3.272, 21.108], [7.043, 6.126, 23.117], [1.786, 3.27, 21.106], [6.993, 5.803, 17.614], [10.531, 3.318, 23.062], [3.535, 3.321, 23.063], [3.789, 2.004, 18.866], [8.158, 8.099, 15.444], [1.514, 6.815, 14.88], [0.041, 0.014, 17.115], [0.176, 5.202, 15.636], [5.328, 6.898, 14.796], [7.634, 3.295, 13.418], [10.238, 9.243, 14.94], [8.548, 9.383, 17.335], [5.426, 3.763, 12.18], [8.638, 4.298, 15.113], [5.276, 7.107, 17.257], [2.431, 3.502, 15.233], [3.811, 5.128, 11.894], [7.192, 5.935, 15.639], [7.684, 5.144, 11.861], [2.017, 4.315, 17.442]]}, "run_times": ["melt and quench of 2 cells with the learned potential PET-MAD, 64 runs (160 atoms): 1,913 to 5,039 s each on 4 vCPUs (AMD EPYC, Intel Xeon).", "r²SCAN relaxation, 128 runs (160 atoms): 140 to 830 s each on 16 vCPUs (AMD EPYC, Intel Xeon).", "HSE06 single point, 4 runs (160 atoms): 437 to 638 s each on 16 vCPUs (AMD EPYC)."]}